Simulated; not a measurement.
{"formula": "C14H16N2O6Zn", "space_group": "P-1", "property": "refractive index and optical absorption", "method": {"name": "r²SCAN+rVV10 by independent particles, moved to HSE06's gap, without excitons, local fields, phonons or spin–orbit coupling", "program": "dft", "known_error": "In our tests on three crystals of molecules or rare-gas atoms the refractive index was 6 to 9% too high, partly because their relaxed cells are denser than the measured ones."}, "notes": ["Local fields, which are strong in a molecule or a molecular ion, would lower the index most along its bonds, and can halve the birefringence, though they hardly changed a carbonate's.", "The onsets rest on HSE06's gap, which is too narrow in such crystals, and leave out excitons, which lower a real edge and so take back much of that error, or reverse it. In our two tests, that gap lay 0.3 and 0.4 eV above the measured edge of absorption.", "Coordinates of k are in the reciprocal axes of the conventional cell.", "The remaining notes are on the crystal's structure and ground state.", "In a crystal of molecules, the gap in r²SCAN+rVV10 was typically 35 to 45% narrower than by G₀W₀ in our tests."], "structure": {"cell": {"a": 5.032, "b": 6.417, "c": 12.581, "alpha": 107.16, "beta": 93.74, "gamma": 110.59}, "sites": [["N", "2i", 0.0734, 0.9623, 0.8345], ["H", "2i", 0.0167, 0.7572, 0.3416], ["H", "2i", 0.2199, 0.9901, 0.5421], ["H", "2i", 0.2014, 0.488, 0.548], ["H", "2i", 0.2526, 0.713, 0.8115], ["H", "2i", 0.3731, 0.4426, 0.1018], ["H", "2i", 0.4448, 0.6956, 0.9736], ["H", "2i", 0.5065, 0.2695, 0.4593], ["H", "2i", 0.5135, 0.624, 0.655], ["Zn", "1a", 0, 0, 0], ["C", "2i", -0.0045, 0.1056, 0.7925], ["C", "2i", 0.046, 0.1208, 0.6874], ["C", "2i", 0.1588, 0.7567, 0.1368], ["C", "2i", 0.1738, 0.9795, 0.624], ["C", "2i", 0.1918, 0.8238, 0.7729], ["C", "2i", 0.2444, 0.8231, 0.6653], ["C", "2i", 0.3714, 0.6588, 0.5991], ["O", "2i", 0.1841, 0.777, 0.0401], ["O", "2i", 0.2552, 0.6398, 0.1794], ["O", "2i", 0.3985, 0.2916, 0.0698]], "relaxed_in": "r²SCAN+rVV10", "starting_structure": "a measured one from the Crystallography Open Database"}, "values": {"refractive_index_at_long_wavelengths": 1.7, "electronic_permittivity": 2.89, "refractive_index_at_589_nm": 1.73, "refractive_index_at_589_nm_by_polarisation": {"at 49° from a": 1.48, "at 16° from c": 1.81, "at 41° from a": 1.88}, "birefringence_at_long_wavelengths": 0.358, "birefringence_at_589_nm": 0.394, "abbe_number": 30, "onset_of_direct_absorption_at_1_per_μm_eV": 4.84, "onset_above_band_gap_eV": 0.5, "onset_of_direct_absorption_at_10_per_μm_eV": 5.28, "direct_absorption_at_589_nm_per_μm": 0, "efficiency_of_an_ideal_solar_cell_0.5_μm_thick_by_direct_absorption_percent": 0.0}, "ground_state": {"method": "r²SCAN+rVV10", "program": "dft", "energy_above_hull_meV_per_atom": 138, "magnetic_order": "none"}, "notes_on_the_results": {"notes": ["Every transition is moved up by 1.35 eV, which makes the least direct gap 4.39 eV, as in HSE06. The band gap in HSE06 is 4.34 eV, and without phonons nothing is absorbed between the two.", "The transition across r²SCAN+rVV10's least direct gap, at the zone-boundary point k = (0.5, −0.5, 0), is weak: its Kane energy 2|p|²/m is 0.04 eV, as a mean over polarisations. The first transition at that point whose mean Kane energy is 1 eV or more lies 0.93 eV higher.", "Direct absorption that is under 1 per μm, but can still matter in a thick piece, begins at the least direct gap of 4.39 eV.", "Some polarisation reaches 1 per μm at 4.81 eV, and at 5.11 eV all of them do, a spread of 0.30 eV. The first polarisation lies at 46° from b and the last at 30° from c, 80° apart.", "Up to 11 eV, the mean ε₂, smoothed by 0.1 eV, has peaks of 3.1 at 5.5 eV, 3.2 at 6.4 eV and 1.3 at 9.2 eV."]}, "run_times": {"this_property": ["HSE06 single point with band energies (39 atoms, 18 k-points, bands at 6 k-points): 25 s on 16 vCPUs (AMD EPYC).", "r²SCAN+rVV10 single point with independent-particle optics (39 atoms, 60 k-points, 30-point k-mesh for the optics, 155 bands, k·p interpolation between the k-points): 27 s on 16 vCPUs (AMD EPYC).", "r²SCAN+rVV10 single point with independent-particle optics (39 atoms, 60 k-points, 1 k-point for the optics, 54 empty bands): 25 s on 16 vCPUs (AMD EPYC).", "Together these used 21 vCPU-minutes."]}}